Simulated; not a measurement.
{"formula": "KPbTiCl6", "space_group": "Cc", "property": "magnetic ground state among collinear orders", "method": {"name": "r²SCAN+U+rVV10 (U = 1.4 eV on Ti)", "program": "dft", "known_error": "On oxides and halides with a U in our tests, it told rightly whether a magnet has a net moment or is an antiferromagnet in 158 of 184, missed measured ordered moments by 0.3 μB on average, and gave an order to 10 of 11 that really have none. Its competing phases and elements may have used any of our builds. Put on one zero, their energies agreed within 0.13 meV per atom in nine of ten, but about one magnetic run in fifty ended in another state."}, "notes": ["The moments are spins alone, and a site's is that within a sphere whose radius is about 0.4 of its atom's shortest bond.", "The values with spin–orbit coupling rest on a further run, with no atom moved and the spins started along c. All the others leave it out.", "In our tests on five chlorides and bromides, the gap in r²SCAN with a U was up to 1.5 eV too narrow.", "A U can give moments to a compound with one d electron that really has none, as it does the metal SrVO₃, and VO₂, whose ions really pair.", "With a U, an order of the d orbitals can distort a crystal far more than it really does."], "caution": "Some of these results are doubtful; see the notes after them.", "values": {"magnetic_order": "ferromagnetic", "kind_of_order_is_decided_in_this_method": false, "net_moment_μB_per_formula_unit": 1.0, "magnetisation_T": 0.05, "site_moments_μB": {"Ti": 0.82}, "with_spin_orbit": {"sizes_of_spin_moments_μB": {"Ti": 0.82}, "net_spin_moment_μB_per_formula_unit": 1.0}, "without_it_on_the_same_k_points": {"sizes_of_spin_moments_μB": {"Ti": 0.82}, "net_spin_moment_μB_per_formula_unit": 1.0}, "list_of_orders": [{"order": "spins opposed in none of the Ti–Ti pairs at 6.84 Å, half at 6.87 Å and half at 6.89 Å", "energy_meV_per_magnetic_atom": -0.1}, {"order": "spins opposed in half of the Ti–Ti pairs at 6.84 Å, half at 6.87 Å and all at 6.89 Å", "energy_meV_per_magnetic_atom": 0.0}, {"order": "spins opposed in half of the Ti–Ti pairs at 6.84 Å, half at 6.87 Å and none at 6.89 Å", "energy_meV_per_magnetic_atom": 0.0}, {"order": "parallel spins", "energy_meV_per_magnetic_atom": 0}, {"order": "spins opposed in all of the Ti–Ti pairs at 6.84 Å, half at 6.87 Å and half at 6.89 Å", "energy_meV_per_magnetic_atom": 0.0}]}, "structure": {"cell": {"a": 6.97, "b": 11.838, "c": 11.243, "beta": 90.61}, "sites": [["K", "4a", 0, 0, 0], ["Pb", "4a", 0.0047, 0.3274, 0.2003], ["Ti", "4a", 0.4986, 0.1647, 0.1534], ["Cl", "4a", 0.0762, 0.1724, 0.767], ["Cl", "4a", 0.2099, 0.1179, 0.2644], ["Cl", "4a", 0.2129, 0.4624, 0.7638], ["Cl", "4a", 0.2696, 0.2808, 0.5253], ["Cl", "4a", 0.2795, 0.2779, 0.0274], ["Cl", "4a", 0.4401, 0.0041, 0.0246]], "relaxed_in": "r²SCAN+U+rVV10 (U = 1.4 eV on Ti)", "starting_structure": "a calculated one from the Alexandria database"}, "ground_state": {"method": "r²SCAN+U+rVV10", "program": "dft", "energy_above_hull_meV_per_atom": 14}, "notes_on_the_results": {"notes": ["By their coarse meshes of k-points, the list's energies can be several meV off.", "The lowest orders that were compared lie within 1 meV per magnetic atom of each other, so in this method the crystal would order only below about 10 K, if at all, unless other pairs of spins couple more strongly.", "The crystal's relaxation moved far from the starting structure.", "The crystal's relaxation began in space group P-31c with 18 atoms in the primitive cell, and didn't keep that symmetry.", "The magnetic order is undecided, since the lowest states are too close to rank with confidence. One of them has opposed spins and no net moment, and the values are for another.", "No state is clearly lower than this one, of those found from 16 collinear starts. The list's distances and energies, per Ti, are from rougher runs with fewer k-points, on the structure relaxed from parallel spins. With the full k-points, and relaxed only where that promised a gain, the best other state lies 0.1 meV per Ti lower. That is so slight that parallel spins are shown by convention. The gap depends on the order: in r²SCAN+U+rVV10 and on the same k-points, another state, with opposed spins and no net moment, has a gap that is 0.07 eV wider. The list leaves out further states, from +0.1 up.", "The electrons with a U may settle in several states, and this is the lowest that a search found in this cell. The orbitals with a U have less symmetry than the starting structure, and the atoms were free to follow. A run that starts from free atoms' orbitals, with high parallel spins, ends instead in a metal. That lies 47 meV per atom above the lowest state that a search of the orbitals finds, with both on a starting guess that a learned potential had relaxed and DFT hadn't."]}}